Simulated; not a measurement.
{"formula": "KNiF3", "space_group": "Pm-3m", "property": "relaxed structure and ground state", "method": {"name": "r²SCAN", "program": "VASP 6.6.1", "in_general": "The crystal is relaxed with density functional theory in VASP, a plane-wave PAW code, using r²SCAN, a meta-GGA functional, with spin. DFT starts from a learned potential's guess (PET-MAD or PET-OMat) where that lies near the starting structure, and from the starting structure too where the guess goes far. A few collinear magnetic orders are tried wherever a moment survives, and the relaxation keeps the starting symmetry unless such an order lowers it. All this is at 0 K, for perfectly ordered crystals, without zero-point energy, spin–orbit coupling, a Hubbard U or long-range dispersion forces. VASP gives the energies, forces and stresses, and our own optimiser moves the atoms and the cell, with the stress corrected for the finite cutoff."}, "structure": {"cell": {"a": 3.997}, "sites": [["K", "1a", 0, 0, 0], ["Ni", "1b", 0.5, 0.5, 0.5], ["F", "3c", 0, 0.5, 0.5]], "relaxed_in": "r²SCAN", "starting_structure": "a measured one from the Crystallography Open Database", "before_relaxation": {"space_group": "Pm-3m", "cell": {"a": 4}, "sites": [["K", "1a", 0, 0, 0], ["Ni", "1b", 0.5, 0.5, 0.5], ["F", "3c", 0, 0.5, 0.5]]}}, "values": {"volume_Å3_per_atom": 12.77, "density_g_per_cm3": 4.03, "formation_energy_eV_per_atom": -2.656, "cohesive_energy_eV_per_atom": 4.26, "band_gap_eV": 3.28, "least_direct_gap_eV": 3.3, "magnetic_order": "antiferromagnetic", "net_spin_moment_μB_per_formula_unit": 0.0, "largest_atomic_spin_moment_μB": 1.69}, "measured": ["Measured at an unlisted temperature: a = 4.000 Å (Wyckoff, The Structure of Crystals, second edition, 1931; COD 5910032). Cells that old were often given in kX units, and so may be 0.2% too short. The relaxed volume is 0.2% smaller."], "notes_on_the_results": {"notes": ["Relaxed KNiF₃: space group Pm-3m, 5 atoms in the primitive cell, 12.77 Å³ per atom, 4.03 g/cm³", "Neighbours: K has 12 F at 2.83 Å [KF₁₂ cuboctahedron]. Ni has 6 F at 2.00 Å [NiF₆ octahedron]. F has 2 Ni at 2.00 Å (180° apart) and 4 K at 2.83 Å. The shortest K–Ni distance is 3.46 Å, K–K 4.00 Å and Ni–Ni 4.00 Å.", "Formation energy: −2.656 eV per atom, from bcc K (space group Im-3m), ferromagnetic fcc Ni (space group Fm-3m) and F₂ molecules.", "Magnetism: antiferromagnetic, with no net moment. Spins are opposed in all of the Ni–Ni pairs at 4.00 Å and in none at 5.65 Å. The spins form alternating (111) layers, 2.3 Å apart. The pairs that F bridges at over 140° are Ni–F–Ni at 4.00 Å (180°), all opposed. The moments within atomic spheres, whose radii are about 0.4 of each atom's shortest bond and so grow with it, are Ni ±1.69 μB.", "This is the lowest state found from five collinear starts. On the structure relaxed from parallel spins, rougher runs with fewer k-points give the states these energies in meV per Ni, by the share of Ni–Ni pairs that are opposed: this order (all at 4.01 Å), −115; 2/3 at 4.01 Å, −78; 1/3 at 4.01 Å, −39; parallel, 0. With each relaxed and with the full k-points, this state lies 114 meV per Ni below parallel spins. The list leaves out the state without moments, which lies at +1398.", "Band gap (r²SCAN): 3.28 eV, indirect. The least direct gap is 3.30 eV. That is in the zone of the magnetic cell, which is twice as large as the crystal's primitive cell and folds its bands."]}, "run_times": {"this_calculation": ["VASP, r²SCAN single point, 10 runs: from 27 s (5 atoms, 5×5×5 k-mesh, light settings) to 5.5 min (10 atoms, 6×6×6 k-mesh, spin-polarised) on 4 vCPUs, summing to 24 min.", "The learned potential PET-OMat, finite-difference Hessian to precondition DFT's relaxation, 2 runs: 10 s (10 atoms) and 11 s (5 atoms) on 4 vCPUs (AMD EPYC).", "VASP, r²SCAN relaxation (5 atoms, 5×5×5 k-mesh, spin-polarised, 2 steps): 1.8 min on 4 vCPUs (AMD EPYC).", "VASP, r²SCAN relaxation (10 atoms, 4×4×4 k-mesh, spin-polarised, 2 steps): 2.0 min on 16 vCPUs (Intel Xeon).", "VASP, r²SCAN single point with band energies (10 atoms, 6×6×6 k-mesh, bands at 38 k-points, spin-polarised): 5.0 min on 16 vCPUs (AMD EPYC).", "Together these used 3.6 vCPU-hours."]}}